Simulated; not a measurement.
{"formula": "Y4MgAg2Au", "space_group": "R-3m", "property": "Mössbauer parameters", "of": {"nucleus": "197Au"}, "method": {"name": "r²SCAN", "program": "dft", "known_error": "Those of linear gold(I) were 11 to 38% too small, and those of square-planar gold(III) up to 1.9 mm/s off, most of all where the measured one is near zero."}, "notes": ["Spin–orbit coupling is left out, which can move the gradients at and beside Au. In our tests it moved some heavy elements' by next to nothing, and Bi's in Bi₂Se₃ by over half.", "The line was fitted to shifts from −1.47 to +2.45 mm/s, so one outside that range may be further off."], "structure": {"cell": {"a": 5.156, "c": 25.473}, "sites": [["Y", "6c", 0, 0, 0.1302], ["Y", "6c", 0, 0, 0.3821], ["Mg", "3a", 0, 0, 0], ["Ag", "6c", 0, 0, 0.2611], ["Au", "3b", 0, 0, 0.5]], "relaxed_in": "r²SCAN", "starting_structure": "a calculated one from the Alexandria database"}, "values": {"sites": {"Au": {"isomer_shift_mm_per_s": null, "quadrupole_splitting_mm_per_s": 1.01, "Vzz_1e21_V_per_m2": 9.51, "asymmetry": 0, "Vzz_axis": "along c (towards a neighbouring Y)"}}}, "ground_state": {"method": "r²SCAN", "program": "dft", "energy_above_hull_meV_per_atom": 32, "magnetic_order": "none"}, "notes_on_the_results": {"notes": ["The parameters are for atoms at rest. Velocities are for the γ ray of 77.3 keV. The splitting has the sign of eQVzz, for the ground level's tabulated quadrupole moment Q of +547 mb (Stone, IAEA, INDC(NDS)-0833, 2021).", "At Au the isomer shift comes out as +6.50 mm/s.", "By Löwdin's projections in the DFT code, Au's d orbitals hold 9.57 electrons, and dxy + dx²−y² − (dxz + dyz)/2 − dz² is 0.00, with z along the axis of Vzz. These counts move charge from anions to cations, so they compare only between sites with like neighbours, and to about 0.03 electron. A positive imbalance makes Vzz more positive, but uneven p orbitals, which aren't counted, often outweigh it.", "The isomer shift is against a source in Pt, from the density at the nucleus by a straight line that is fitted to the measured shifts of 12 sites. It misses those by nearly a fifth of their range, so the shift isn't given as a value."]}, "run_times": {"this_property": ["r²SCAN single point with electric field gradients (8 atoms, 2,048 k-points): 1.8 min on 4 vCPUs (Intel Xeon).", "r²SCAN single point with electric field gradients on a coarser k-mesh as a check (8 atoms, 1,323 k-points): 72 s on 4 vCPUs (Intel Xeon).", "r²SCAN single point (8 atoms, 500 k-points): 22 s on 4 vCPUs (AMD EPYC).", "Together these used 13 vCPU-minutes."]}}